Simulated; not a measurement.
{"formula": "Pu2ON", "space_group": "R-3m", "property": "band gap", "method": {"name": "HSE06, without phonons or spin–orbit coupling", "program": "dft", "known_error": "In our tests HSE06 left no gap in two magnets that are measured to have one of about 1 eV or more."}, "notes": ["The calculation keeps the crystal's symmetry, so it could miss a gap that needs orbitals or charges to order, or atoms to pair.", "The remaining notes are on the crystal's structure and ground state.", "A partly filled 5f shell has several states in r²SCAN, and a calculation can end in one that is up to 0.1 eV per atom above the lowest, with another gap and another ranking of the magnetic orders. In our tests, r²SCAN's volumes for metals with moments on plutonium ran from 6% too small to 10% too large.", "The ground state's moments on plutonium are the spins alone, without the orbital moments that spin–orbit coupling brings. The real moments on plutonium, and their order, may be quite different, and in many such metals they vanish.", "DFT can miss strong correlation in the 5f bands of plutonium, so the real states at the Fermi level may be quite different.", "r²SCAN can give a metal moments that are too large, or that the real one lacks, and can choose the wrong order."], "caution": "Some of these results are doubtful; see the notes after them.", "values": {"band_gap_eV": 0.0}, "structure": {"cell": {"a": 3.481, "c": 17.433}, "sites": [["Pu", "6c", 0, 0, 0.2486], ["O", "3a", 0, 0, 0], ["N", "3b", 0, 0, 0.5]], "relaxed_in": "r²SCAN", "starting_structure": "a calculated one from the Alexandria database"}, "ground_state": {"method": "r²SCAN", "program": "dft", "energy_above_hull_meV_per_atom": 0, "band_gap_eV": 0.0, "band_gap_with_spin_orbit_eV": 0.0, "magnetic_order": "antiferromagnetic"}, "notes_on_the_results": {"notes": ["HSE06's state is the lower of two that were found with the d or f orbitals filled differently, by 126 meV per atom.", "The remaining notes are on the crystal's structure and ground state.", "Spin–orbit coupling takes the ground state's density of states at the Fermi level from 0.60 to 0.83 per eV per atom. So large a change may come from a sharp peak, and is then unreliable."]}, "run_times": {"this_property": ["HSE06 single point with band energies, 2 runs (8 atoms, 128 k-points, bands at 3 k-points, spin-polarised): 3.0 to 7.0 min each on 16 vCPUs (Intel Xeon).", "PBEsol+U single point, 3 runs (8 atoms, 25 k-points, spin-polarised): 9 to 13 s each on 4 vCPUs (Intel Xeon), summing to 33 s.", "PBEsol+U search for the lowest filling of the orbitals (8 atoms, 25 k-points, spin-polarised, light settings): 64 s on 4 vCPUs (Intel Xeon).", "HSE06 single point with band energies, with its SCF unconverged, 4 runs (8 atoms, 128 k-points, bands at 3 k-points, spin-polarised): 2.3 to 3.4 min each on 16 vCPUs (Intel Xeon), summing to 11 min.", "Together these used 5.6 vCPU-hours."]}}